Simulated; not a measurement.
{"formula": "RbYbS2", "space_group": "R-3m", "property": "surface energy and work function", "of": {"face": "(1 0 -1 4)", "termination": "S, with RbYb at 0.24 Å beneath it as cut"}, "method": {"name": "r²SCAN+rVV10 on a slab", "program": "dft", "known_error": "In our r²SCAN tests on four faces of Fe and Ni, work functions were 0.25 to 1.0 eV too low, and Fe's mean surface energy matched measurement; other magnets' are untested."}, "notes": ["The slab was started in the crystal's magnetic order, and no other was tried at the face.", "Its f electrons can settle in other orbitals than the crystal's, which isn't checked directly. In our tests that moved a metal's surface energy by about 0.1 J/m², and made an oxide's far too high.", "The surface stress is rough: in our test on one face of a metal, it went from 0.8 to 1.9 N/m with the mesh and the thickness.", "The moments are sizes, for each element's outermost atoms, however deep those lie. Each is within a sphere whose radius is about 0.4 of its atom's shortest bond, so a change in that bond at the face changes the value by that alone.", "The cut breaks 5.6 Rb–S (3.29 Å) and 5.6 Yb–S (2.72 Å) bonds per nm², for the two new faces together.", "The slab is bare and stoichiometric. A learned potential (PET-OMat) chose its cut and starting positions, from which r²SCAN+rVV10 relaxed it. A reconstruction may have been missed, and no other thickness was tried.", "The values leave out spin–orbit coupling.", "The remaining notes are on the crystal's structure and ground state.", "r²SCAN binds trivalent Yb too weakly, by about 0.6 eV for each Yb atom beyond its usual error, and divalent YbCl₂ by 0.4, in our tests against measurement. It also puts Yb's filled 4f levels too high, which narrows the gap of a compound of divalent Yb or closes it.", "r²SCAN+rVV10 can give a metal moments that are too large, or that the real one lacks, and can choose the wrong order."], "caution": "The crystal's structure or ground state is in some doubt; see the notes after the results.", "values": {"surface_energy_J_per_m2": 0.5, "work_function_eV": 4.58, "tensile_surface_stress_averaged_over_directions_N_per_m": 0.6, "outer_atoms_move_out_from_slab_middle_A": {"S": 0.0}, "moment_within_spheres_of_topmost_atoms_μB": {"Yb": 0.74}, "their_moment_within_spheres_in_the_crystal_μB": {"Yb": 0.77}}, "structure": {"cell": {"a": 4.018, "c": 22.567}, "sites": [["Rb", "3a", 0, 0, 0], ["Yb", "3b", 0, 0, 0.5], ["S", "6c", 0, 0, 0.2298]], "relaxed_in": "r²SCAN+rVV10", "starting_structure": "a measured one from the Crystallography Open Database", "slab": {"atoms": 32, "thickness_A": 11.8, "surface_cell": {"a": 8.04, "b": 8.84, "gamma": 90.0}}}, "ground_state": {"method": "r²SCAN+rVV10", "program": "dft", "energy_above_hull_meV_per_atom": 1, "magnetic_order": "antiferromagnetic"}, "notes_on_the_results": {"notes": ["The remaining notes are on the crystal's structure and ground state.", "With an open 4f shell on Yb, the crystal may really have a gap: in our tests r²SCAN left none in NaYbS₂, to which HSE06 gave 2.2 eV."]}, "run_times": {"this_property": ["The learned potential PET-OMat, first guess at the structure, which DFT may not use (16 atoms): 7 s on 4 vCPUs (AMD EPYC).", "The learned potential PET-OMat, screening and relaxations of candidate slabs, 3 runs (at most 96 atoms): from 27 s (1 face) to 3.6 min (13 faces) on 16 vCPUs (Intel Xeon), summing to 4.9 min.", "r²SCAN+rVV10 relaxation in a fixed cell, 4 runs (spin-polarised, cell with vacuum): from 66 s (32 atoms, 25 k-points, 4 steps) to 5.4 min (64 atoms, 15 k-points, 5 steps) on 16 vCPUs (Intel Xeon), summing to 14 min.", "r²SCAN+rVV10 single point, 7 runs (spin-polarised): from 66 s (16 atoms, 539 k-points) to 7.0 min (32 atoms, 56 k-points, cell with vacuum) on 16 vCPUs (Intel Xeon), summing to 26 min.", "Together these used 12 vCPU-hours.", "These runs were for 4 cuts of its faces together."]}}